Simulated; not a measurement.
{"fragment": "Al(N(CH3)2)3", "formula": "AlC6H18N3", "face": "γ-TiAl(110)", "about": "Part of a network of reactions for the thermal atomic layer deposition of TiAl on itself. The slab was cut from the crystal at rev-vdW-DF2's lattice (a = 2.808, c = 4.064 Å), and is 8.4 Å thick, with its lowest 57% of atoms held and Al outermost. Its indices are those of the usual four-atom cell, whose a is √2 times that one. In rev-vdW-DF2 it had the lowest surface energy, by only 1 to 3%, of 8 endings of 5 low-index faces that aren't polar, each in its smallest cell, at chemical potentials midway between those of the film's equilibria with its two neighbouring solids. In rev-vdW-DF2's tests of this slab with Cl, CO and an adatom, a finer k-mesh than the energies' moved an energy of adsorption by up to 0.02 eV (1.3%), a wider cell (where the site was the same) by 0.02 eV (1.4%), and more held layers by 0.09 eV (6.0%), where the percentages are of those energies' mean size. The film is taken to be this form of the crystal, though it may grow in another, or be amorphous. The clean slab has no moment in rev-vdW-DF2, but r²SCAN+rVV10 has a magnetic state that is 5 meV an atom lower, which isn't used.", "method": "Plane-wave PAW DFT. rev-vdW-DF2 made the structures and vibrations, from starts that learned potentials proposed, and r²SCAN+rVV10, optB88-vdW and RPBE are single points on those structures. optB88-vdW is close kin to rev-vdW-DF2, so their agreement shows little, and RPBE has no dispersion, so it binds large fragments too weakly. A star marks what is adsorbed. Each fragment is alone in its cell on a clean face, where a film that grows is crowded and rough. Energies are electronic, with no zero-point energy unless they say so. The slab is Al64Ti48, with its lowest 64 atoms held, in a cell of 1.83 nm² by 27.5 Å, with a dipole correction. Its k-mesh is 2×2 shifted for structures and 2×2 shifted for energies, which are extrapolated from a Gaussian smearing of 0.2 eV. Each energy had a search for lower electronic states. rev-vdW-DF2's also tested for a magnet, and the other methods have spin only where it found one. Free molecules and solids were relaxed in rev-vdW-DF2 too, in cells and meshes of their own, and each method has one cutoff for them and the slab. Atoms count as bonded within 1.22 times the sum of their covalent radii plus 0.1 Å, and hollows of different stacking aren't told apart. Wavenumbers are with the slab held still, so by the reduced mass the stretch of a bond to one of its atoms is too low, by up to about half where that atom is much the lighter.", "search": "The learned potential PET-MAD relaxed 64 starts, which were made by bringing the free molecule down onto the face, and as that could put its centre on the slab, 48 more that were docked. It then tried 32 changes to the lowest. Another learned potential relaxed 96 more starts. DFT relaxed 4 of the proposed structures.", "known_errors": ["Against 9 binding energies of H, O and small molecules on Ru, Rh and Ir, derived from measurements, the mean absolute error was 0.33 eV (29% of the mean size) in rev-vdW-DF2, 0.49 (43%) in r²SCAN+rVV10, 0.33 (29%) in optB88-vdW and 0.29 (25%) in RPBE. In rev-vdW-DF2, all of them were too strong. RPBE's error is mostly that of NH₃ and two alkanes, which it binds too weakly or not at all. In rev-vdW-DF2, 7 differences between them of over 0.2 eV (0.61 on average) were 25% off, and 100% had the right sign. So rev-vdW-DF2 missed our pass mark (0.2 eV and 25%, with differences under 50% off and 85% right in sign). Trends between faces are barely tested. No measured case had a halogen, a precursor or a large ligand, or was on Mo or a compound.", "In all 26 whole reactions that were checked against tabulated enthalpies (of metal halides, carbonyls and RuO₄), all four methods put the way from the gaseous precursor to the film too far uphill, by a mean 1.6 to 1.9 eV a molecule (47% to 57% of the mean size). Their spread doesn't show this error, and how it's shared among the steps is unknown.", "A random 75 early fragments were searched again, about three times as hard and from another seed. In rev-vdW-DF2 that found a state over 0.1 eV lower (3% of a mean formation energy) in 6 of them, by at most 0.8 eV. The larger ones among them had had about 50 to 65 starts on PET-MAD, where later ones have 112."], "adsorption_energy_eV": {"reaction": "Al(N(CH3)2)3(g) → Al(N(CH3)2)3*", "rev-vdW-DF2": -2.71, "r²SCAN+rVV10": -2.9, "optB88-vdW": -2.75, "RPBE": -1.03, "range": "1.87 eV, 80% of their mean size (0.19 eV without RPBE)", "signs": "agree"}, "formation_energy_eV": {"reaction": "Al(solid) + 6 CH4(g) + 3 NH3(g) → Al(N(CH3)2)3* + 7.5 H2(g)", "rev-vdW-DF2": 2.27, "r²SCAN+rVV10": 2.82, "optB88-vdW": 1.88, "RPBE": 5.42, "range": "3.54 eV, 114% of their mean size (0.94 eV without RPBE)", "signs": "agree"}, "desorption": {"about": "Whole, by detailed balance with an ideal gas, assuming that every collision sticks with no barrier, on 15 sites a nm². It may react sooner. The adsorbate's atoms vibrate harmonically on a rigid slab, with imaginary modes and those under 50 cm⁻¹ raised to that, which understates the entropy of what is loosely bound.", "°C": [200, 300, 400], "rev-vdW-DF2_zero_point_change_on_adsorbing_eV": 0.05, "free_energy_of_adsorption_at_10_Pa_eV": {"rev-vdW-DF2": [-1.14, -0.82, -0.51], "r²SCAN+rVV10": [-1.34, -1.02, -0.71], "optB88-vdW": [-1.19, -0.87, -0.55], "RPBE": [0.53, 0.85, 1.17]}, "log10_rate_constant_per_s": {"rev-vdW-DF2": [-8.3, -3.5, -0.1], "r²SCAN+rVV10": [-10.4, -5.2, -1.6], "optB88-vdW": [-8.8, -3.9, -0.4], "RPBE": [9.5, 11.3, 12.5], "range": [19.9, 16.5, 14.1], "range_without_RPBE": [2.1, 1.7, 1.5]}}, "in_rev-vdW-DF2": {"bonded": "Al to 4 Al and 1 Ti; N to 1 Al (×2)", "bonds_to_the_slab_Å": {"Al1–Al(s)": [2.83, 2.83, 3.15, 3.16], "Al1–Ti(s)": [2.94], "N6–Al(s)": [2.01], "N15–Al(s)": [2.01]}, "own_bonds_Å": {"Al1–N6": 2.04, "C2–N6": 1.48, "N6–C7": 1.48, "Al1–N15": 2.04, "C11–N15": 1.48, "N15–C16": 1.48, "Al1–N24": 1.84, "C20–N24": 1.45, "N24–C25": 1.44}, "bader_charge_e": -0.95, "bader_charges_e": {"Al1": 1.7, "C2": 0.3, "N6": -1.49, "C7": 0.3, "C11": 0.3, "N15": -1.49, "C16": 0.29, "C20": 0.35, "N24": -1.37, "C25": 0.35}, "work_function_eV": {"clean": 4.27, "with_it": 3.83}, "d_band_centre_of_the_bonded_atoms_when_clean_eV": 1.13, "largest_move_of_a_slab_atom_Å": 0.22, "wavenumbers_cm-1": "57 67 70 88 100 144 149 159 161 203 211 212 218 233 242 248 252 279 280 289 310 323 353 357 383 428 465 481 485 581 877 883 960 1014 1018 1052 1073 1074 1077 1085 1090 1118 1133 1135 1154 1193 1196 1244 1377 1382 1387 1400 1406 1407 1410 1411 1415 1419 1427 1432 1435 1447 1449 1455 1461 1468 2808 2823 2833 2850 2887 2891 2897 2899 2934 2940 2958 2961 2962 2968 2984 2987 2994 3008", "poses_and_their_eV_above_it_on_the_structures_mesh": [["Al to 4 Al and 1 Ti; N to 1 Al (×2)", 0.0], ["Al to 3 Al and 1 Ti; N to 1 Al (×3)", 0.25], ["Al to 2 Al and 1 Ti; N to 1 Al (×2)", 0.34]], "structure_Å": "Al1 0.00 0.00 1.73; C2 0.97 -2.70 2.87; H3 1.92 -2.57 2.34; H4 1.08 -2.35 3.91; H5 0.75 -3.79 2.90; N6 -0.12 -1.98 2.18; C7 -1.38 -2.34 2.87; H8 -1.60 -3.42 2.74; H9 -2.23 -1.77 2.45; H10 -1.32 -2.11 3.94; C11 2.87 -0.02 2.89; H12 2.57 -0.25 3.92; H13 3.82 0.54 2.93; H14 3.07 -0.97 2.37; N15 1.84 0.76 2.18; C16 1.75 2.07 2.86; H17 2.69 2.63 2.74; H18 1.55 1.93 3.94; H19 0.93 2.68 2.44; C20 -0.77 0.53 4.38; H21 0.11 -0.11 4.48; H22 -0.56 1.48 4.92; H23 -1.61 0.04 4.92; N24 -1.10 0.78 2.98; C25 -2.25 1.64 2.88; H26 -2.07 2.63 3.36; H27 -2.50 1.83 1.82; H28 -3.14 1.20 3.37; Ti(s) -0.17 0.13 -1.21; Al(s) -2.52 -0.68 -0.03; Al(s) -0.14 2.61 -0.04; Al(s) -0.21 -2.37 0.21; Al(s) 2.19 0.96 0.21"}, "run_times": ["a search for a fragment's poses with the learned potential PET-MAD (140 atoms): 1,381 s on 16 vCPUs (AMD EPYC).", "relaxations with a learned potential, and not DFT (140 atoms): 36 s on one shared H100.", "rev-vdW-DF2 relaxation of a slab, 5 runs (112 to 140 atoms): 58 to 554 s each on 16 vCPUs (AMD EPYC, Intel Xeon).", "rev-vdW-DF2 single point on a slab, with a search for lower electronic states, 3 runs (112 to 140 atoms): 32 to 489 s each on 16 vCPUs (AMD EPYC).", "r²SCAN+rVV10 single point on a slab, with a search for lower electronic states, 2 runs (112 to 140 atoms): 96 to 170 s each on 16 vCPUs (AMD EPYC).", "optB88-vdW single point on a slab, with a search for lower electronic states, 2 runs (112 to 140 atoms): 53 to 54 s each on 16 vCPUs (AMD EPYC).", "RPBE single point on a slab, with a search for lower electronic states, 2 runs (112 to 140 atoms): 35 to 43 s each on 16 vCPUs (AMD EPYC).", "rev-vdW-DF2 force constants of an adsorbate by finite differences in the DFT code, 5 runs (140 atoms): 759 to 2,978 s each on 16 vCPUs (AMD EPYC, Intel Xeon)."]}